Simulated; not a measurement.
{"formula": "FeRh6Al", "space_group": "C2/m", "property": "Bader charges", "method": {"name": "r²SCAN, with Bader's analysis of the density", "program": "our DFT code", "known_error": "In our tests on over 100 crystals, our DFT code's and VASP's mean charges of an element differed by 0.01 e in the median, and by about 0.3 e at most, in perchlorates, where our DFT code's match a calculation with all the electrons."}, "notes": ["Sites are numbered by element in the order of the structure's list, and are given only where an element's atoms differ by 0.05 e or more.", "A Bader charge is not an oxidation state: in a salt it's usually smaller, and in an alloy it also counts how the atoms share the space.", "Our own script averages the atoms' charges, and gives any maximum of the density on a bond between two like atoms of a non-metal or metalloid to those atoms.", "Electrons between the atoms, as in an electride, count as an atom's unless the density has a maximum there.", "The remaining notes are on the crystal's structure and ground state.", "r²SCAN puts the magnetic metals Cr, Fe and Co too low in energy beside many of their compounds, so one that has been made can seem unstable, most of all where that element is among its competing phases.", "r²SCAN can give a metal moments that are too large, or that the real one lacks, and can choose the wrong order."], "values": {"mean_charges_e": {"Fe": 0.74, "Rh": -0.46, "Al": 1.99}, "charges_of_unlike_sites_e": {"Rh1": -0.38, "Rh2": -0.59, "Rh3": -0.39}, "mean_basin_volumes_Å3": {"Fe": 10.0, "Rh": 15.5, "Al": 5.5}}, "structure": {"cell": {"a": 8.404, "b": 3.809, "c": 7.61, "beta": 116.99}, "sites": [["Fe", "2a", 0, 0, 0], ["Rh", "4i", 0.2488, 0, 0.8749], ["Rh", "4i", 0.2504, 0, 0.3744], ["Rh", "4i", 0.4991, 0, 0.7526], ["Al", "2c", 0, 0, 0.5]], "relaxed_in": "r²SCAN", "starting_structure": "a calculated one from the Alexandria database"}, "ground_state": {"method": "r²SCAN", "program": "our DFT code", "energy_above_hull_meV_per_atom": 60, "magnetic_order": "antiferromagnetic"}, "run_times": {"this_property": ["Our DFT code, r²SCAN single point with Bader charges (16 atoms, 432 k-points, spin-polarised): 54 s on 16 vCPUs (AMD EPYC)."]}}